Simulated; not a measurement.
{"formula": "CePrGeBr2", "space_group": "P3m1", "property": "orbital make-up of the electronic states", "method": {"name": "r²SCAN+rVV10, with Löwdin's projections of the states", "program": "our DFT code", "known_error": "In our tests on 61 crystals, our DFT code and VASP agreed within 0.05 eV on a centre and 1 point on a share nine times in ten, but another choice of orbitals often changes a share by 10 to 60% of itself, and typically moves a centre by 0.1 eV, or by 0.3 for an early metal's d and 0.7 for a metal's p."}, "notes": ["Our DFT code projects the states on free atoms' orbitals, made orthogonal by Löwdin's method, and our own script averages over energy, so counts and shares are approximate.", "A shell's centre is the mean energy of the middle 80% of its filled states, over all its element's atoms, and its marks are the means around their 10% and 90% points. Its count includes its share of the bonds, so a formally empty shell has one too.", "Energies are from the valence-band top, and states are counted down to −12 eV, or −17 for Ce 5d, Pr 5d, Ge 4s, Ge 4p and Br 4p. A shell may have gaps between its marks, so its centre is a mean and needn't be a level. Weight in a distant band can pull a mark far out, and the centre too.", "The shares of the highest filled and the lowest empty state are means over any states that are degenerate with them. Those within 0.3 eV can differ, since a flatter band nearby can outweigh that state.", "The rest of the states lies in shells that aren't named, such as most elements' outer s, or in no orbital, as between the atoms. Most metals' empty p shells aren't projected on, so their neighbours' counts and shares take in part of that weight.", "The d shells of Ce and Pr are wide enough to take in part of the neighbours' states, so their weight in the filled states can be too high.", "These states are calculated without spin–orbit coupling, which would split Br 4p and Ce 4f.", "The remaining notes are on the crystal's structure and ground state.", "Pr is calculated as trivalent, with its 4f electrons held in the core, so their moment and levels are left out. Its PAW file is pslibrary's, regenerated with an added f projector that was set by agreement with VASP.", "r²SCAN leaves the 4f electron of trivalent Ce at the Fermi level, which can make an insulator a metal. A partly filled 4f shell has several states in r²SCAN, and a calculation can end in one that is up to 0.1 eV per atom above the lowest.", "Beside the open 4f shell of trivalent Ce, Eu or Yb, the gap in r²SCAN+rVV10 usually opens at the 4f levels, and was 4 to 8 times too narrow in our tests on five oxides.", "r²SCAN+rVV10 can choose the wrong magnetic order, or give one to a crystal that really has none."], "caution": "The crystal's structure or ground state is in some doubt; see the notes after the results.", "structure": {"cell": {"a": 4.331, "c": 9.897}, "sites": [["Ce", "1a", 0, 0, 0], ["Pr", "1b", "1/3", "2/3", 0.3403], ["Ge", "1c", "2/3", "1/3", 0.1694], ["Br", "1a", 0, 0, 0.52], ["Br", "1b", "1/3", "2/3", 0.8229]], "relaxed_in": "r²SCAN+rVV10", "starting_structure": "a calculated one from the Open Quantum Materials Database"}, "values": {"filled_shells": {"Ce 5d": {"electrons_per_atom": 1.8, "centre_eV": -2.64, "lower_mark_eV": null, "upper_mark_eV": -0.6}, "Ce 4f": {"electrons_per_atom": 1.2, "centre_eV": -0.11, "lower_mark_eV": -1.3, "upper_mark_eV": 0.0}, "Pr 5d": {"electrons_per_atom": 1.9, "centre_eV": -2.53, "lower_mark_eV": null, "upper_mark_eV": -0.6}, "Ge 4s": {"electrons_per_atom": 1.4, "centre_eV": -7.42, "lower_mark_eV": -7.7, "upper_mark_eV": -6.7}, "Ge 4p": {"electrons_per_atom": 3.1, "centre_eV": -1.09, "lower_mark_eV": -1.8, "upper_mark_eV": -0.6}, "Br 4p": {"electrons_per_atom": 5.3, "centre_eV": -4.32, "lower_mark_eV": -5.0, "upper_mark_eV": -3.8}}, "shares_within_0.3_eV_of_the_valence_band_top_percent": {"Ce 4f": 97, "Pr 5d": 1, "Ce 5d": 1, "Ge 4p": 1}, "shares_within_0.3_eV_of_the_conduction_band_bottom_percent": {"Pr 5d": 46, "Ce 5d": 38, "Ce 4f": 6, "Br 4p": 5, "Ge 4p": 3, "the rest": 2}, "shares_of_the_highest_filled_state_percent": {"Ce 4f": 99}, "shares_of_the_lowest_empty_state_percent": {"Pr 5d": 49, "Ce 5d": 42, "Br 4p": 4, "Ce 4f": 2, "the rest": 3}}, "ground_state": {"method": "r²SCAN+rVV10", "program": "our DFT code", "energy_above_hull_meV_per_atom": 0, "magnetic_order_without_the_4f_moments_of_Pr": "antiferromagnetic", "kind_of_order_is_decided_in_this_method": false}, "notes_on_the_results": {"notes": ["Part of Ce 5d lies far down, among the s bands, which pull its lower mark down to −7.9 eV, so that isn't given as a value.", "Part of Pr 5d lies far down, among the s bands, which pull its lower mark down to −7.8 eV, so that isn't given as a value.", "The remaining notes are on the crystal's structure and ground state.", "The magnetic order is undecided, since the lowest states are too close to rank with confidence.", "An earlier run with moments ended about 56 meV per atom below the ground state that is given, in a state of the electrons that the final runs didn't find again. So the crystal's energy is probably too high by about that, and the differences between its magnetic orders are in doubt."]}, "run_times": {"this_property": ["Our DFT code, r²SCAN+rVV10 single point with density of states, 2 runs (10 atoms, 1,352-point k-mesh for the density of states, spin-polarised): 3.3 min (600 k-points) and 8.1 min (196 k-points) on 16 vCPUs."]}}